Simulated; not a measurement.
{"property": "migration barrier of a dopant or an impurity", "host": "Sc2O3", "host_structure": "bixbyite", "guest": "S", "defect": "interstitial S", "charge": 2, "unpaired_electrons": 0, "choice_of_charge": "A rough first look in r²SCAN tried the charges +2, 0 and −2. This one was taken as the lowest of those over part of the gap. It needn't be the stable one at a given Fermi level.", "definition": "The highest point of the lowest path that was found on which the guest can travel without end in at least one direction, counted from the defect's lowest form (a form is a relaxed local minimum), at a fixed charge and spin. As for diffusion in equilibrium, the path needn't pass through that form, though a guest that starts there has to get out of it first. The guest may take a host atom's site while that atom stays beside it (within 3.3 Å for the lowest form, unless the path has a lower one, and about 4.7 Å on the way, or 0.3 Å more in the larger cell). It leaves out the energy to form the defect, and any trapping at others.", "method": "Plane-wave PAW DFT in our DFT code, on the host's r²SCAN lattice, with the supercell fixed and all atoms free. Forms were relaxed from many starts and joined by climbing-image elastic bands, in r²SCAN at 420 eV, in 80 sites with one mean-value k-point. The search then went on from its low forms and hops in 320 sites with the Γ point. In all it took 159 relaxations and 146 bands in r²SCAN. r²SCAN's barrier is from single points on the deciding structures, at 520 eV with one mean-value k-point. HSE06's adds to each of those the change from r²SCAN to HSE06 in the 80-site cell, where both relaxed the forms and the bands. HSE06 had no search of its own. The barrier has no spin polarisation. Single points at 420 eV, with the searches' k-points, then tested the lowest form and the highest saddle against r²SCAN's triplet and, if that lay under 2.5 eV above, against a start with opposite spins. Warnings about magnetism can come from those. A charged cell has a uniform background, and no correction, which would nearly cancel in a barrier. There is no zero-point, thermal, spin–orbit or added dispersion term.", "known_errors": "Against measured barriers of interstitials, r²SCAN missed 13 in covalent semiconductors, mostly silicon, by 0.11 eV on average (at worst 0.75 too low); 5 of H, Li and He in TiO₂, SnO₂ and In₂O₃ by 0.42 eV on average (at worst 1.15 too low); and 10 loosely measured ones, most in nitrides, by 0.43 eV on average (at worst 1.15 too low). HSE06 did about as well. None was of a halogen or in HfO₂, ZrO₂ or Al₂O₃, and a measured barrier can include trapping or be along a harder direction. The search can miss a lower form or path. A second one, with other random starts and twice the effort, moved 3 of 97 barriers by over 0.1 eV. VASP, on the same structures, came within 0.02 eV of 18 r²SCAN barriers of closed-shell defects in hosts with a gap, on average, and 0.11 at worst.", "migration_barrier_eV": {"r2SCAN": 1.3, "HSE06": 1.32}, "r2SCAN_barrier_is_for_travel": "in all three dimensions", "directions": {"about": "These are r²SCAN's as relaxed, and those by extent count from form A. Directions and planes are in the conventional cell, and stand for their equivalents, which together may span more dimensions than one path does. All but the lowest had a lighter search, and so are upper bounds.", "r2SCAN_barriers_by_extent_of_travel_eV": {"in all three dimensions": 1.3}}, "path": {"about": "Structures and energies here are r²SCAN's as relaxed, before the final single points, and energies count from form A. A letter stands for all of a form's copies by symmetry, and a hop may be taken either way. Up to five of the lowest forms are listed, with those on the path. Other atoms than those named may lie well off their sites.", "forms": {"A": {"r2SCAN_energy_eV": 0.0, "is": "S between the sites, with a displaced Sc atom 2.5 Å from it. Nearest to the guest are 2 O at 1.60 to 1.61 Å."}, "B": {"r2SCAN_energy_eV": 0.01, "is": "S between the sites, with a displaced Sc atom 2.5 Å from it. Nearest to the guest are 2 O at 1.64 to 1.65 Å."}, "C": {"r2SCAN_energy_eV": 0.15, "is": "S between the sites. Nearest to the guest are 2 O at 1.59 to 1.61 Å."}, "D": {"r2SCAN_energy_eV": 0.23, "is": "S between the sites. Nearest to the guest are 2 O at 1.61 to 1.64 Å."}, "E": {"r2SCAN_energy_eV": 0.3, "is": "S between the sites. Nearest to the guest are 2 O at 1.61 to 1.63 Å."}, "F": {"r2SCAN_energy_eV": 0.36, "is": "S between the sites. Nearest to the guest are 2 O at 1.59 to 1.60 Å."}}, "hops": [{"hop": 1, "between": ["C", "A"], "largest_moves": "Sc by 0.9 Å and S by 0.8 Å", "r2SCAN_energies_along_it_eV": [0.15, 0.28, 0.5, 0.38, 0.1, 0.0]}, {"hop": 2, "between": ["C", "E"], "largest_moves": "S by 1.0 Å, O by 0.9 Å and O by 0.9 Å", "r2SCAN_energies_along_it_eV": [0.15, 0.26, 0.39, 0.35, 0.3]}, {"hop": 3, "between": ["E", "E"], "largest_moves": "S by 0.8 Å", "r2SCAN_energies_along_it_eV": [0.3, 0.41, 0.64, 0.4, 0.3]}, {"hop": 4, "between": ["F", "E"], "largest_moves": "S by 0.7 Å", "r2SCAN_energies_along_it_eV": [0.36, 0.38, 0.36, 0.32, 0.3]}, {"hop": 5, "between": ["F", "B"], "largest_moves": "S by 1.4 Å and Sc by 1.2 Å", "r2SCAN_energies_along_it_eV": [0.36, 0.45, 0.66, 1.3, 1.0, 0.7, 0.19, 0.01], "is_the_highest": true}, {"hop": 6, "between": ["B", "B"], "largest_moves": "O by 0.7 Å and O by 0.6 Å", "r2SCAN_energies_along_it_eV": [0.01, 0.13, 0.37, 0.14, 0.01]}], "a_sequence_of_hops_that_repeats": [1, 2, 3, 4, 5, 6, 5, 4, 2, 1], "at_the_highest_saddle": "Nearest to the guest are 1 O at 1.64 Å and 2 O at 1.95 to 2.04 Å.", "in_HSE06": "Its value is from another path than this one, which comes close in r²SCAN."}, "r2SCAN_as_relaxed_by_sites_in_the_supercell_eV": {"80": 1.29, "320": 1.3, "80, for the larger cell's form and saddle": 1.43}, "structures": {"about": "The cells are the host's r²SCAN ones. The atoms are those within 4.5 Å of the guest, in Å from it, as r²SCAN relaxed them. The saddle needn't lie beside the lowest form.", "space_group": "Ia-3 (206)", "conventional_cell_ang": [[9.835, 0.0, 0.0], [0.0, 9.835, 0.0], [0.0, 0.0, 9.835]], "supercell_ang": [[-9.835, 9.835, 9.835], [9.835, -9.835, 9.835], [9.835, 9.835, -9.835]], "lowest_form": ["S 0.00 0.00 0.00", "O 0.31 -0.64 1.43", "O -1.35 -0.63 -0.60", "Sc -0.48 2.44 0.33", "O 0.90 1.94 -1.33", "Sc 2.03 -1.91 0.65", "O 1.05 2.23 1.60", "Sc -0.44 -1.92 -2.19", "O 0.91 -2.83 -0.84", "O -1.98 2.26 -0.96", "O -1.80 1.80 1.88", "O 0.80 -0.46 -3.06", "Sc 2.32 0.62 -2.12", "O 3.09 -0.92 -0.84", "Sc 1.66 0.67 2.86", "Sc -2.64 0.68 -2.16", "Sc -0.52 -1.95 2.91", "Sc -3.02 -1.92 0.04", "O 3.07 -0.46 1.83", "O -1.88 -2.81 1.54", "Sc 2.19 3.12 -0.05", "O 0.81 -3.24 1.86", "O -1.78 -3.23 -1.17", "O -1.87 -0.89 -3.35", "Sc -0.45 3.12 -2.38", "Sc -0.49 -3.98 0.35", "O 3.55 1.77 -0.75", "O -1.77 -0.47 3.74", "O -4.04 -0.47 -1.16", "O 0.91 -0.90 4.06", "O -1.45 1.80 -3.59", "O 0.39 4.27 -0.66", "Sc -3.27 0.63 2.79", "Sc -0.53 3.08 3.04", "O -4.02 -0.90 1.52", "Sc 4.45 0.25 0.33", "Sc -3.15 3.10 0.71"], "highest_saddle": ["S 0.00 0.00 0.00", "O -1.64 0.12 -0.03", "O 0.33 0.11 1.92", "O 0.01 0.06 -2.04", "Sc -0.78 1.94 -1.15", "Sc -0.92 -1.61 1.63", "O 0.74 -2.52 0.09", "Sc 1.76 -1.41 -1.43", "O 0.56 2.56 0.52", "O 2.72 -0.31 0.07", "Sc 2.06 1.33 1.33", "O -2.09 -2.68 0.40", "O -2.20 -0.34 2.64", "Sc -2.93 1.29 1.42", "O -2.20 2.80 0.09", "Sc -3.32 -1.34 -0.78", "O 0.63 2.82 -2.27", "Sc -0.74 -3.44 -1.09", "O 0.51 -2.64 -2.61", "O 2.78 0.09 -2.60", "O -2.17 -2.21 -2.24", "Sc -0.82 -1.27 -3.55", "O 0.21 -2.63 2.86", "Sc 1.32 1.23 -3.55", "O 3.19 2.40 -0.04", "Sc -0.86 0.89 3.84", "O -1.75 2.41 2.76", "Sc 1.74 -1.31 3.48", "O -2.09 2.36 -2.65", "Sc -0.79 3.80 1.41", "O 3.09 0.07 2.74", "Sc 1.70 3.79 -0.71", "Sc 1.39 -3.85 1.40", "O -4.32 0.12 0.40", "Sc 4.12 0.85 -1.11"]}, "warnings_in_any_run_including_those_set_aside": {"cutoff_below_recommended": "The cutoff of 420 eV is below the recommended 500 eV.", "neb_end_point": "The first end point has a residual force of 0.34 eV/Å, so the barrier from this end point is underestimated.", "lost_moment": "An atom or the cell lost its initial magnetic moment."}, "run_times": ["a first look at one charge, with several r²SCAN relaxations side by side, in our DFT code (81 atoms): 377 s on 16 vCPUs (AMD EPYC).", "a stretch of the search, which is many r²SCAN relaxations and elastic bands, in our DFT code, 7 runs (81 to 321 atoms): 977 to 6,505 s each on 16 vCPUs (AMD EPYC).", "r²SCAN single point, in our DFT code, 2 runs (81 atoms): 19 s each on 16 vCPUs (AMD EPYC).", "r²SCAN single point, at the higher cutoff and on the finer mesh, in our DFT code, 4 runs (321 atoms): 152 to 179 s each on 16 vCPUs (AMD EPYC).", "relaxations in r²SCAN and then in HSE06, in our DFT code, 2 runs (81 atoms): 81 to 83 s each on 16 vCPUs (AMD EPYC).", "elastic bands in r²SCAN and then in HSE06, with their ends' relaxations, in our DFT code, 2 runs (81 atoms): 336 to 438 s each on 16 vCPUs (AMD EPYC).", "HSE06 single point, in our DFT code (81 atoms): 48 s on 16 vCPUs (AMD EPYC).", "r²SCAN single points that test a closed shell against spin-polarised states, in our DFT code, 2 runs (81 to 321 atoms): 57 to 522 s each on 16 vCPUs (AMD EPYC).", "r²SCAN and HSE06 single points that test a closed shell against spin-polarised states, in our DFT code (81 atoms): 207 s on 16 vCPUs (AMD EPYC)."]}